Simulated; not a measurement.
{"formula": "Y2FePt4Si3", "space_group": "P-4m2", "property": "Bader charges", "method": {"name": "r²SCAN, with Bader's analysis of the density", "program": "our DFT code", "known_error": "In our tests on over 100 crystals, our DFT code's and VASP's mean charges of an element differed by 0.01 e in the median, and by about 0.3 e at most, in perchlorates, where our DFT code's match a calculation with all the electrons."}, "notes": ["Sites are numbered by element in the order of the structure's list, and are given only where an element's atoms differ by 0.05 e or more.", "A Bader charge is not an oxidation state: in a salt it's usually smaller, and in an alloy it also counts how the atoms share the space.", "Our own script averages the atoms' charges, and gives any maximum of the density on a bond between two like atoms of a non-metal or metalloid to those atoms.", "Electrons between the atoms, as in an electride, count as an atom's unless the density has a maximum there.", "The values leave out spin–orbit coupling.", "The remaining notes are on the crystal's structure and ground state.", "r²SCAN puts the magnetic metals Cr, Fe and Co too low in energy beside many of their compounds, so one that has been made can seem unstable, most of all where that element is among its competing phases.", "r²SCAN can give a metal moments that are too large, or that the real one lacks, and can choose the wrong order."], "structure": {"cell": {"a": 4.148, "c": 10.009}, "sites": [["Y", "2g", 0, 0.5, 0.2457], ["Fe", "1a", 0, 0, 0], ["Pt", "1c", 0.5, 0.5, 0.5], ["Pt", "1d", 0, 0, 0.5], ["Pt", "2g", 0, 0.5, 0.8676], ["Si", "1b", 0.5, 0.5, 0], ["Si", "2g", 0, 0.5, 0.6343]], "relaxed_in": "r²SCAN", "starting_structure": "a calculated one from the Alexandria database"}, "values": {"mean_charges_e": {"Y": 1.83, "Fe": 0.58, "Pt": -1.72, "Si": 0.88}, "charges_of_unlike_sites_e": {"Pt1": -1.31, "Pt2": -1.32, "Pt3": -2.12, "Si1": 0.65, "Si2": 0.99}, "mean_basin_volumes_Å3": {"Y": 14.8, "Fe": 11.7, "Pt": 23.8, "Si": 12.0}}, "ground_state": {"method": "r²SCAN", "program": "our DFT code", "energy_above_hull_meV_per_atom": 12, "magnetic_order": "antiferromagnetic"}, "run_times": {"this_property": ["Our DFT code, r²SCAN single point with Bader charges (20 atoms, 288 k-points, spin-polarised): 39 s on 16 vCPUs (AMD EPYC)."]}}